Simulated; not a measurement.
{"property": "binding of a point defect to a dislocation", "host": "AlAs", "host_structure": "zinc-blende", "dislocation": "30° Shockley partial", "burgers_vector": "1/6⟨112⟩, 2.32 Å long", "line": "⟨110⟩", "glide_plane": "{111}", "core": "Al core", "form": "glide set, with its core atoms paired along the line", "defect": "interstitial Ni", "series": ["Interstitials at the 30° Shockley partial (Al core) in AlAs, by defect", "Interstitial Ni at the dislocations of AlAs, by dislocation"], "definition": "The defect's energy in the perfect crystal less that at its best place found at the core, each over the same cell without it, so that a positive value means attraction. The defect is defined by the atoms added and removed, and may take any shape. The main value has the Fermi level at the middle of each method's own gap, and on each side the charge that HSE06 makes stable there, among those found. The cores' own bands keep their filling.", "cell": "A periodic cell of 576 atoms, 16.1 Å long along the line, has two straight dislocations of opposite sign, joined by a ribbon of intrinsic stacking fault. Each lies 19 Å from the nearest other, and the cell was strained to cancel its mean stress, except along the line. The two cores are chemically unlike, and can carry opposite charges, which shifts each one's electrostatic potential. One dislocation takes the defect.", "method": "Plane-wave PAW DFT in our DFT code, at 0 K, with no vibrations or spin–orbit coupling. Every run has a cutoff of 330 eV (the middle of its fade, and below the program's default for many elements), with our DFT code's larger frozen core for As, and Gaussian smearing of 0.01 eV. r²SCAN relaxed the structures, at its own lattice. The values in HSE06 and a dielectric-dependent r²SCAN hybrid (12.1% exact exchange, which is 1/ε∞ in r²SCAN) are single points on those. Each supercell's energy follows our DFT code's search for lower electronic states, magnetic ones included. The reference is a perfect supercell of 576 atoms with the same length along the line. Forces are under 0.02 eV/Å, at the k-point (¼, ¼, ¼). Charged cells have Kumagai and Oba's correction, with r²SCAN's static permittivity (a mean of 10.3), and the two cells are aligned by the potential at the atoms farthest from the cores. A charge counts only where our own test finds its carriers bound to the defect, and not spread through the cell or along a core. A carrier that only a hybrid's own relaxation would trap is missed.", "search": "At the core the learned potential PET-OMat made 96 relaxations, from unlike hollows and other places and from random leaps. At each charge of the main search another learned potential relaxed 76 starts. In 256 more in all, the interstitial had changed places with a near atom. DFT relaxed 27 structures: the lowest of those, and at other charges its own lowest. The perfect crystal was searched likewise, with 11 in DFT.", "known_errors": "This kind of calculation missed its small check against measurements. In Si, r²SCAN binds neutral O 44% and neutral B 90% more strongly than measured, and neutral Au 53% more weakly, though measurements average over sites. A weaker check of sites, mostly against images of nitride alloys, passed with 9 of 10: in eight cases in GaN, AlN and diamond (four from one experiment) r²SCAN puts the solute on the observed side of the core, as its size alone would, and in GaN it picks the dislocation that gathers more Al, but not the one that gathers more Mg. Binding energies in other hosts, and the charge levels, are unchecked. In 15 repeats, a cell with 1.8 times the atoms changed r²SCAN's binding by 0.025 eV (3%) on average, and by up to 0.08 eV (20%) for a charged dopant in GaAs. In 5, a longer line changed it by 0.016 eV (1%) on average. In 29 random cases, two searches from different seeds, one twice as wide and neither with exchanges of atoms, gave main values within 0.05 eV in 25. For a vacancy and an interstitial in SiC they differed by 0.6 and 0.7 eV (19 and 66%). In 6 cases the energy at some charge differed by over 0.1 eV, so the other charges and the levels are less sure. On 67 bindings in 14 semiconductors, r²SCAN in VASP differed by 0.024 eV (2%) on average, and at most by 0.18 eV (43%), for Cu in InP. That leaves out five in which VASP ended in another spin state, and those in which it gave no value. In 58 tests of r²SCAN, PBEsol and RPBE on small cells, these settings gave forces within 0.5% of those at 600 eV with the default cores.", "doubts": ["A charged defect's binding here includes the electrostatic potential of a charged line, which depends on the distance to the other core, and in a real crystal on its screening."], "charge": {"at_the_core": 1, "in_the_perfect_crystal": 0}, "binding_energy_eV": {"r²SCAN": 0.55, "HSE06": 0.51, "dielectric-dependent r²SCAN hybrid": 0.59}, "agreement": "All find attraction. They span 0.08 eV, or 15% of their mean size.", "by_charge": {"+3": {"r²SCAN at the core": "3 As + 4 Al at 2.35–2.57 Å, 1.0 μB, but not stable while the clean core is neutral, so the core itself may hold these carriers", "r²SCAN in the perfect crystal": "not calculated"}, "+2": {"r²SCAN at the core": "4 Al + 4 As at 2.35–2.72 Å, 0.0 μB", "r²SCAN in the perfect crystal": "4 As + 6 Al at 2.41–2.97 Å, 2.0 μB, and metastable, as freeing carriers to a band gains 0.21 eV"}, "+1": {"r²SCAN at the core": "4 Al + 3 As at 2.26–2.54 Å, 1.0 μB", "r²SCAN in the perfect crystal": "3 As + 3 Al at 2.32–2.57 Å, 1.0 μB", "binding_eV": {"r²SCAN": 1.06, "HSE06": 0.66}}, "0": {"r²SCAN at the core": "3 As + 4 Al at 2.34–2.68 Å, 0.0 μB", "r²SCAN in the perfect crystal": "3 As + 3 Al at 2.38–2.46 Å, 0.0 μB", "binding_eV": {"r²SCAN": 0.54, "HSE06": 0.43}}, "−1": {"r²SCAN at the core": "not calculated", "r²SCAN in the perfect crystal": "leaves electrons in a band"}, "−2": {"r²SCAN at the core": "changes the other dislocation's bonds, probably by passing carriers to it", "r²SCAN in the perfect crystal": "4 Al + 3 As at 2.34–2.46 Å, 0.0 μB, and metastable, as freeing carriers to a band gains 0.47 eV"}}, "charge_levels": {"about": "Transitions between the charges that count, in eV above the perfect crystal's valence edge, so with no shallow, hydrogen-like ones. HSE06 has only the charges that r²SCAN makes stable, or nearly so, in or near its gap, at the core or in the crystal. The core's are given only within the window in which the clean core stays neutral, as judged by the clean array's bands and by opening a bond to trap two carriers.", "r²SCAN": {"crystal's_gap": 1.81, "in_the_perfect_crystal": {"+1/0": 0.39}, "window": [0.69, 1.4], "at_the_core": {"+2/+1": 0.73, "+1/0": 0.92}, "binding_eV_with_the_Fermi_level_at_the_window's_ends": [0.81, 0.54]}, "HSE06": {"crystal's_gap": 2.09, "in_the_perfect_crystal": {"+1/0": 0.89}, "window": [0.86, 1.83], "at_the_core": {"+2/+1": 0.92, "+1/0": 1.13}, "binding_eV_with_the_Fermi_level_at_the_window's_ends": [0.73, 0.43]}}, "by_place": {"about": "r²SCAN's binding at each unlike place that it relaxed, with the charge 0 there and in the perfect crystal.", "columns": ["x from the core's middle (Å)", "y", "the clean site's volume (% over the crystal's)", "nearest atoms", "binding (eV)"], "rows": [[-1.2, -1.0, 1.4, "3 As + 4 Al at 2.34–2.68 Å", 0.54], [0.0, -1.5, 3.6, "3 As + 3 Al at 2.36–2.50 Å", 0.5], [1.0, 2.5, -0.4, "3 As + 5 Al at 2.38–2.82 Å", 0.38], [-1.4, 1.5, -1.1, "4 Al + 3 As at 2.23–2.55 Å", 0.35], [3.6, -1.7, 1.9, "3 As + 3 Al at 2.29–2.68 Å", 0.2]]}, "structures_in_r²SCAN": {"about": "Of the main states. Atoms are given in Å from the guest, with z along the line, and at the core y normal to {111}. The crystal's nearest neighbours are 2.46 Å apart. An interstitial's clean site is the six nearest atoms of the clean cell. A Löwdin charge depends on its basis, and suits only a comparison of the two places.", "clean_core": {"period_ang": 8.03, "in_8.03_ang_of_line": {"rings_of_3_4_5_or_7_atoms": {"5": 3}, "atoms_without_their_four_usual_neighbours": {"Al bonded to 1 Al and 3 As": 2}}, "shortest_and_longest_bonds_ang": {"Al–As": [2.41, 2.56], "Al–Al": [2.59, 2.59]}, "least_and_greatest_bond_angle_deg": [87, 128]}, "at_the_core": {"ang_from_the_core's_middle": 2.0, "side": "the extra half-plane's (compressed)", "clean_site's_Voronoi_volume_percent_over_the_crystal's": -1.1, "electron's_potential_energy_at_the_clean_site_over_the_far_atoms'_eV": 0.5, "nearest_atoms": "4 Al + 3 As at 2.26–2.54 Å", "host_atoms_that_moved_over_0.3_bonds": 0, "Lowdin_charge_e": 0.55, "moment_added_to_the_cell_muB": 1.0, "guest's_Hirshfeld_moment_muB": 0.32, "charge_correction_eV": 0.07, "atoms": ["Ni 0.00 0.00 0.00", "Al 1.55 -0.99 -1.32", "Al 1.27 -0.84 1.81", "Al -1.78 -1.24 0.97", "Al 0.33 2.34 0.62", "As -1.95 1.32 0.69", "As -0.69 -2.02 -1.21", "As 1.42 1.47 -1.51", "As 1.48 1.48 2.58", "As -0.56 -2.02 2.97", "Al -1.79 -1.13 -3.25", "Al -3.10 2.14 -1.33", "As -1.96 1.32 -3.33", "Al 0.29 2.21 -3.52"]}, "in_the_perfect_crystal": {"nearest_atoms": "3 As + 3 Al at 2.38–2.46 Å", "host_atoms_that_moved_over_0.3_bonds": 0, "Lowdin_charge_e": 0.46, "moment_added_to_the_cell_muB": 0.0, "relaxation_volume_from_the_cell's_pressure_ang3": 4.2, "atoms": ["Ni 0.00 0.00 0.00", "As -0.34 1.14 -2.06", "As 0.85 -2.22 0.00", "As -0.34 1.14 2.06", "Al -1.54 1.91 0.00", "Al -0.38 -1.36 -2.01", "Al -0.38 -1.36 2.01", "As 3.13 1.10 0.00", "Al 1.99 1.94 -2.02", "Al 1.99 1.94 2.02", "Al 3.15 -1.36 0.00", "As -2.69 -2.19 -2.01", "As -3.86 1.10 0.00", "As -2.69 -2.19 2.02", "Al -3.83 -1.35 0.00"]}}, "run_times": ["r²SCAN relaxation of the host alone in the dipole's cell, with a search for lower electronic states, in our DFT code (576 atoms): 28 s on one H100.", "a search of a defect's sites and shapes, with the learned potential PET-OMat, 2 runs (576 atoms): 152 to 231 s each on 16 vCPUs (Intel Xeon).", "r²SCAN relaxation of the defect in the dipole's cell, with a search for lower electronic states, in our DFT code, 27 runs (577 atoms): 48 to 198 s each on one H100.", "relaxations with a learned potential, and not DFT, 16 runs (577 atoms): 5 to 28 s each on one shared H100.", "r²SCAN relaxation of the host after the guest has left, in the dipole's cell, with a search for lower electronic states, in our DFT code, 2 runs (576 atoms): 37 to 45 s each on one H100.", "HSE06 single point of the defect in the dipole's cell, with a search for lower electronic states, in our DFT code, 4 runs (577 atoms): 72 to 135 s each on one H100.", "HSE06 single point of the host alone in the dipole's cell, with a search for lower electronic states, in our DFT code (576 atoms): 48 s on one H100.", "r²SCAN relaxation of carriers that the clean core traps, in the dipole's cell, with a search for lower electronic states, in our DFT code, 2 runs (576 atoms): 27 to 141 s each on one H100.", "HSE06 single point of carriers that the clean core traps, in the dipole's cell, with a search for lower electronic states, in our DFT code (576 atoms): 49 s on one H100.", "dielectric-dependent r²SCAN hybrid single point of the defect in the dipole's cell, with a search for lower electronic states, in our DFT code (577 atoms): 93 s on one H100.", "dielectric-dependent r²SCAN hybrid single point of the host alone in the dipole's cell, with a search for lower electronic states, in our DFT code (576 atoms): 67 s on one H100.", "r²SCAN relaxation of the host alone in the perfect supercell, with a search for lower electronic states, in our DFT code (576 atoms): 24 s on one H100.", "r²SCAN relaxation of the defect in the perfect supercell, with a search for lower electronic states, in our DFT code, 11 runs (577 atoms): 42 to 114 s each on one H100.", "HSE06 single point of the defect in the perfect supercell, with a search for lower electronic states, in our DFT code, 4 runs (577 atoms): 68 to 582 s each on one H100.", "HSE06 single point of the host alone in the perfect supercell, with a search for lower electronic states, in our DFT code (576 atoms): 50 s on one H100.", "dielectric-dependent r²SCAN hybrid single point of the defect in the perfect supercell, with a search for lower electronic states, in our DFT code (577 atoms): 90 s on one H100.", "dielectric-dependent r²SCAN hybrid single point of the host alone in the perfect supercell, with a search for lower electronic states, in our DFT code (576 atoms): 72 s on one H100."]}